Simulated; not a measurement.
{"material": "amorphous Ba₀.₈Zr₀.₂O₁.₂ on InGaAs₂", "family": "amorphous insulators on silicon, germanium and other cubic channels", "design": {"channel": "InGaAs2", "host": "Ba", "guest": "Zr", "share": 0.2, "nitrogen": 0}, "what": "one periodic stack of amorphous Ba₀.₈Zr₀.₂O₁.₂ and InGaAs₂(001), with two interfaces", "formula": "Ba44Ga24In24Zr11As40O78", "method": "A stack is periodic, with two abrupt interfaces on InGaAs₂(001), and has no native oxide, interlayer, hydrogen or fixed charge. Both of the channel's faces end in Ga and In. The insulator has just enough extra anions to take the electrons of the faces' cut bonds. The channel is an unstrained, ordered cell of eight atoms, and not a random alloy. The insulator was melted and quenched between the faces by the learned potential PET-MAD, with every mass set to 25 u, under restraints that keep the channel whole, its back bonds free of anions, the anions apart and the film unpolarised. Then r²SCAN relaxed it for up to about eight steps at one k-point, with the channel's inner planes held, and lined up the two sides by the potentials at their atoms. The insulator's edges are medians over 6 cells of the glass alone, which PET-MAD quenched and r²SCAN relaxed. They are from PBE0 with 1/ε∞ of exact exchange, in one snapshot of PET-MAD's zero-point and 300 K vibrations. The channel's edges are HSE06's at r²SCAN's lattice, with the valence edge raised as spin–orbit coupling raises r²SCAN's. The code is our DFT code, but for the channel's lattice and spin–orbit shift and the glass's ε∞, which are VASP's.", "check_against_measurements": {"summary": "This method failed its check, against internal photoemission from one group on 12 channels and photoemission from seven groups on silicon. Between channels, a change in the insulator's conduction edge over the channel's valence edge was 0.68 eV off (root mean square), where 0.5 was allowed and predicting no change gives 0.70. A change of insulator was 0.69 eV off for electrons, against 0.64, and 0.87 for holes, against 0.92. Without silica, both were about twice as far off as predicting no change. Against internal photoemission, the conduction edges of insulators other than silica lay 0.5 eV too low on silicon, on average, and 0.5 eV too high on germanium. Barriers for holes were 0.7 eV too high on average, and Al₂O₃'s and HfO₂'s on silicon 0.9 to 2.3 eV too high. Nine of the alloy channels weren't compared, SiGe among them. The channel's gap, which the barrier for electrons subtracts, is unchecked, as are the density, the permittivity and the bonds.", "properties": {}}, "caveats": ["The potential feels no long-range field, and it sets where the ions near the interface end up, and so the interface's dipole. Melting eight pairs again in r²SCAN moved their mean barriers by up to 0.7 eV, and the standard errors leave that out.", "A stack has a gap if r²SCAN gives it over 0.3 eV at its one k-point. The others are averaged in, and the mean is unsound if they are the majority.", "By our own rule, a cell is partly crystallised if its cations' strongest Bragg peak is over half a perfect crystal's. Glassy ones have 0.15 to 0.4 of it, and some lie between.", "The hybrid's gaps of these glasses can miss those of real films by about 2 eV either way. Silica's is 9.9 eV against a measured 8.9 (Afanas'ev and Stesmans, 2000)."], "this_stack": {"electron_barrier_ev": 2.068, "hole_barrier_ev": 1.616, "r2scan_gap_at_one_k_point_ev": 1.531}, "mean_of_all_stacks": {"electron_barrier_ev": 1.946, "hole_barrier_ev": 1.739, "percent_with_a_gap": 100.0}, "partly_crystallised": false, "strongest_bragg_peak_of_the_cations": 0.232, "mean_atom_of_the_channel_faces": {"bonds_to_insulator_anions": 2.0, "bonds_to_insulator_cations": 0.0, "bonds_along_the_face": 0.0, "share_with_under_four_bonds": 0.0}, "largest_force_left_ev_angstrom": 0.577, "quench_ps": 13.8, "structure_from_learned_potential": {"lattice_angstrom": [[11.782, 0.0, 0.0], [0.0, 11.782, 0.0], [0.0, 0.0, 38.704]], "sites_fractional": [["Ga", 0.9925, 0.0194, 0.3846], ["In", 0.304, 0.2784, 0.3829], ["Ga", 0.0172, 0.5163, 0.3762], ["In", 0.2279, 0.7415, 0.3693], ["Ga", 0.4528, 0.959, 0.3822], ["In", 0.7886, 0.3176, 0.3896], ["Ga", 0.5026, 0.4887, 0.3732], ["In", 0.7066, 0.6991, 0.3826], ["As", 0.1285, 0.3685, 0.3456], ["As", 0.3896, 0.1216, 0.3434], ["As", 0.0961, 0.8886, 0.3423], ["As", 0.3825, 0.6211, 0.3391], ["As", 0.6278, 0.3661, 0.3414], ["As", 0.877, 0.1451, 0.3484], ["As", 0.6079, 0.8657, 0.3468], ["As", 0.8807, 0.6313, 0.3431], ["Ga", 0.0022, 0.2501, 0.3061], ["In", 0.2479, 0.0027, 0.3051], ["Ga", 0.9939, 0.7533, 0.304], ["In", 0.2467, 0.4949, 0.3033], ["Ga", 0.5038, 0.2457, 0.3042], ["In", 0.7491, 0.003, 0.3078], ["Ga", 0.4986, 0.7496, 0.3037], ["In", 0.7517, 0.5011, 0.3036], ["As", 0.1151, 0.125, 0.2664], ["As", 0.385, 0.375, 0.2664], ["As", 0.1151, 0.625, 0.2664], ["As", 0.385, 0.875, 0.2664], ["As", 0.6151, 0.125, 0.2664], ["As", 0.885, 0.375, 0.2664], ["As", 0.6151, 0.625, 0.2664], ["As", 0.885, 0.875, 0.2664], ["Ga", 0.0, 0.0, 0.2283], ["In", 0.25, 0.25, 0.2283], ["Ga", 0.0, 0.5, 0.2283], ["In", 0.25, 0.75, 0.2283], ["Ga", 0.5, 0.0, 0.2283], ["In", 0.75, 0.25, 0.2283], ["Ga", 0.5, 0.5, 0.2283], ["In", 0.75, 0.75, 0.2283], ["As", 0.1151, 0.375, 0.1903], ["As", 0.385, 0.125, 0.1903], ["As", 0.1151, 0.875, 0.1903], ["As", 0.385, 0.625, 0.1903], ["As", 0.6151, 0.375, 0.1903], ["As", 0.885, 0.125, 0.1903], ["As", 0.6151, 0.875, 0.1903], ["As", 0.885, 0.625, 0.1903], ["Ga", 0.0, 0.25, 0.1522], ["In", 0.25, 0.0, 0.1522], ["Ga", 0.0, 0.75, 0.1522], ["In", 0.25, 0.5, 0.1522], ["Ga", 0.5, 0.25, 0.1522], ["In", 0.75, 0.0, 0.1522], ["Ga", 0.5, 0.75, 0.1522], ["In", 0.75, 0.5, 0.1522], ["As", 0.1151, 0.125, 0.1142], ["As", 0.385, 0.375, 0.1142], ["As", 0.1151, 0.625, 0.1142], ["As", 0.385, 0.875, 0.1142], ["As", 0.6151, 0.125, 0.1142], ["As", 0.885, 0.375, 0.1142], ["As", 0.6151, 0.625, 0.1142], ["As", 0.885, 0.875, 0.1142], ["Ga", 0.9953, 0.0012, 0.0771], ["In", 0.2548, 0.2478, 0.0757], ["Ga", 0.002, 0.4982, 0.076], ["In", 0.2521, 0.751, 0.0748], ["Ga", 0.4968, 1.0, 0.0764], ["In", 0.7543, 0.2462, 0.0758], ["Ga", 0.5057, 0.4978, 0.0765], ["In", 0.7528, 0.7453, 0.074], ["As", 0.1247, 0.3781, 0.0372], ["As", 0.3799, 0.1177, 0.0358], ["As", 0.1025, 0.8763, 0.0397], ["As", 0.4001, 0.6262, 0.0377], ["As", 0.6243, 0.3754, 0.0381], ["As", 0.8865, 0.1201, 0.0355], ["As", 0.6167, 0.8831, 0.038], ["As", 0.8846, 0.6069, 0.0346], ["Ga", 0.0187, 0.2393, 0.0012], ["In", 0.2161, 0.0147, 0.0004], ["Ga", 0.0075, 0.7343, 0.001], ["In", 0.2386, 0.5298, 0.0016], ["Ga", 0.5091, 0.2446, 0.0034], ["In", 0.7238, 0.0252, 0.9974], ["Ga", 0.5231, 0.7505, 0.999], ["In", 0.7916, 0.4423, 0.9952], ["O", 0.1161, 0.6226, 0.3984], ["Zr", 0.1789, 0.8471, 0.858], ["Ba", 0.4958, 0.2453, 0.4506], ["Ba", 0.2239, 0.0969, 0.658], ["Zr", 0.351, 0.9492, 0.7995], ["O", 0.8069, 0.0275, 0.4803], ["O", 0.8281, 0.4778, 0.5081], ["O", 0.7586, 0.2638, 0.7745], ["Ba", 0.0168, 0.539, 0.8517], ["O", 0.1665, 0.6565, 0.7288], ["O", 0.2218, 0.9067, 0.9574], ["O", 0.4537, 0.1128, 0.6535], ["Ba", 0.6101, 0.2397, 0.9243], ["O", 0.3879, 0.8469, 0.7626], ["Ba", 0.7861, 0.9638, 0.5441], ["O", 0.0667, 0.0933, 0.4206], ["O", 0.7525, 0.7364, 0.4333], ["Zr", 0.8981, 0.3449, 0.9196], ["Zr", 0.6207, 0.7084, 0.6747], ["O", 0.2941, 0.5536, 0.9507], ["O", 0.6492, 0.6948, 0.9749], ["O", 0.9286, 0.779, 0.9624], ["O", 0.8358, 0.1991, 0.9068], ["O", 0.9295, 0.3365, 0.9754], ["Zr", 0.7651, 0.7788, 0.946], ["Ba", 0.8499, 0.8676, 0.8474], ["O", 0.4072, 0.1891, 0.8979], ["Ba", 0.2695, 0.9883, 0.4446], ["O", 0.7447, 0.7416, 0.8977], ["O", 0.1613, 0.5245, 0.5719], ["O", 0.0089, 0.3857, 0.6518], ["Ba", 0.0714, 0.7466, 0.7779], ["O", 0.4268, 0.7694, 0.9617], ["O", 0.2652, 0.276, 0.8157], ["O", 0.448, 0.7112, 0.6675], ["Zr", 0.9031, 0.3523, 0.7656], ["O", 0.0477, 0.9023, 0.4835], ["O", 0.5466, 0.2914, 0.513], ["Ba", 0.5037, 0.7973, 0.5069], ["Ba", 0.0282, 0.4427, 0.5275], ["O", 0.5092, 0.4847, 0.8805], ["Ba", 0.442, 0.2817, 0.8417], ["O", 0.4927, 0.5897, 0.489], ["O", 0.6746, 0.8542, 0.6467], ["Ba", 0.8106, 0.232, 0.8405], ["O", 0.4907, 0.0219, 0.4242], ["Ba", 0.6525, 0.0728, 0.7591], ["O", 0.5384, 0.2152, 0.7229], ["Ba", 0.776, 0.2587, 0.5009], ["O", 0.8437, 0.4881, 0.7413], ["Ba", 0.5491, 0.8278, 0.5942], ["Zr", 0.2668, 0.7345, 0.9488], ["O", 0.6577, 0.3075, 0.6511], ["Ba", 0.1116, 0.1851, 0.8473], ["O", 0.3629, 0.427, 0.7199], ["Ba", 0.0744, 0.8047, 0.6852], ["O", 0.707, 0.2964, 0.4353], ["O", 0.6673, 0.6086, 0.6332], ["Ba", 0.3221, 0.2315, 0.7516], ["Ba", 0.3956, 0.6369, 0.8439], ["O", 0.7463, 0.9437, 0.95], ["O", 0.0244, 0.8292, 0.8766], ["Ba", 0.5512, 0.1734, 0.5657], ["O", 0.9591, 0.3717, 0.8129], ["Ba", 0.4136, 0.9186, 0.6979], ["Ba", 0.0254, 0.0603, 0.7586], ["Ba", 0.8531, 0.7493, 0.6185], ["O", 0.9123, 0.9232, 0.6557], ["Ba", 0.6775, 0.5285, 0.4609], ["O", 0.1441, 0.6774, 0.9852], ["O", 0.843, 0.4335, 0.8786], ["Ba", 0.7551, 0.6911, 0.7555], ["Ba", 0.0867, 0.3056, 0.4403], ["O", 0.1775, 0.9391, 0.8071], ["Ba", 0.695, 0.5681, 0.8564], ["O", 0.048, 0.6534, 0.6358], ["O", 0.9225, 0.4304, 0.4053], ["O", 0.2384, 0.491, 0.6436], ["O", 0.0591, 0.34, 0.9021], ["O", 0.3727, 0.8729, 0.8446], ["Zr", 0.9692, 0.0351, 0.4645], ["Ba", 0.8124, 0.4953, 0.6752], ["O", 0.6077, 0.5679, 0.7072], ["O", 0.9236, 0.0742, 0.8196], ["Ba", 0.3821, 0.98, 0.9072], ["Zr", 0.0796, 0.4988, 0.6178], ["O", 0.7266, 0.7567, 0.5618], ["Ba", 0.1853, 0.75, 0.5226], ["O", 0.4513, 0.3265, 0.9675], ["O", 0.1825, 0.6925, 0.8299], ["O", 0.3167, 0.8083, 0.4793], ["O", 0.2812, 0.2233, 0.4329], ["O", 0.912, 0.9369, 0.4175], ["O", 0.9982, 0.1881, 0.4861], ["Ba", 0.3353, 0.6134, 0.4439], ["Ba", 0.5198, 0.5273, 0.9441], ["Ba", 0.5973, 0.4158, 0.7527], ["O", 0.231, 0.0652, 0.719], ["O", 0.8088, 0.7169, 0.687], ["O", 0.8768, 0.6907, 0.8136], ["O", 0.4092, 0.4087, 0.4025], ["Ba", 0.2591, 0.3038, 0.9349], ["O", 0.8825, 0.9061, 0.7345], ["Ba", 0.6995, 0.9527, 0.4297], ["O", 0.5777, 0.9761, 0.5476], ["Ba", 0.3915, 0.639, 0.7413], ["Zr", 0.5897, 0.1761, 0.6761], ["O", 0.1973, 0.5535, 0.4921], ["Ba", 0.452, 0.4629, 0.6627], ["Ba", 0.0241, 0.9756, 0.9291], ["O", 0.1191, 0.1479, 0.976], ["O", 0.63, 0.8339, 0.7158], ["O", 0.9223, 0.4639, 0.5883], ["O", 0.594, 0.5779, 0.3998], ["Ba", 0.8515, 0.2675, 0.6162], ["O", 0.7381, 0.4215, 0.9454], ["O", 0.0247, 0.2743, 0.7408], ["Ba", 0.7298, 0.5444, 0.5624], ["O", 0.2416, 0.8936, 0.6526], ["O", 0.542, 0.5687, 0.7963], ["O", 0.7641, 0.177, 0.5648], ["Ba", 0.2809, 0.7046, 0.6215], ["O", 0.6101, 0.1462, 0.9814], ["Ba", 0.9665, 0.7373, 0.4388], ["Ba", 0.1454, 0.455, 0.7052], ["O", 0.4537, 0.0851, 0.7941], ["Zr", 0.7867, 0.9065, 0.6895], ["O", 0.1849, 0.0036, 0.8832], ["O", 0.3352, 0.861, 0.3946], ["O", 0.7078, 0.067, 0.6926], ["O", 0.263, 0.7585, 0.899], ["Ba", 0.3642, 0.5042, 0.5341], ["O", 0.3818, 0.7163, 0.5592]]}, "structure_after_r2scan": {"lattice_angstrom": [[11.782, 0.0, 0.0], [0.0, 11.782, 0.0], [0.0, 0.0, 38.704]], "sites_fractional": [["Ga", 0.996, 0.0229, 0.3834], ["In", 0.3053, 0.2747, 0.3827], ["Ga", 0.0181, 0.5159, 0.3754], ["In", 0.2294, 0.742, 0.3695], ["Ga", 0.4523, 0.9606, 0.3821], ["In", 0.7913, 0.3156, 0.3897], ["Ga", 0.5046, 0.4883, 0.3725], ["In", 0.707, 0.6991, 0.3822], ["As", 0.1295, 0.3669, 0.3453], ["As", 0.3912, 0.1209, 0.3425], ["As", 0.0959, 0.8872, 0.3418], ["As", 0.3839, 0.6227, 0.3391], ["As", 0.6289, 0.3627, 0.3414], ["As", 0.8789, 0.1469, 0.3475], ["As", 0.6072, 0.8649, 0.3463], ["As", 0.8809, 0.6313, 0.3425], ["Ga", 0.0031, 0.2515, 0.3058], ["In", 0.2479, 0.002, 0.3052], ["Ga", 0.9944, 0.7524, 0.3037], ["In", 0.2474, 0.4955, 0.3036], ["Ga", 0.5036, 0.2463, 0.3039], ["In", 0.7488, 0.0023, 0.3083], ["Ga", 0.499, 0.75, 0.3035], ["In", 0.751, 0.5, 0.3039], ["As", 0.1151, 0.125, 0.2664], ["As", 0.385, 0.375, 0.2664], ["As", 0.1151, 0.625, 0.2664], ["As", 0.385, 0.875, 0.2664], ["As", 0.6151, 0.125, 0.2664], ["As", 0.885, 0.375, 0.2664], ["As", 0.6151, 0.625, 0.2664], ["As", 0.885, 0.875, 0.2664], ["Ga", 0.0, 0.0, 0.2283], ["In", 0.25, 0.25, 0.2283], ["Ga", 0.0, 0.5, 0.2283], ["In", 0.25, 0.75, 0.2283], ["Ga", 0.5, 0.0, 0.2283], ["In", 0.75, 0.25, 0.2283], ["Ga", 0.5, 0.5, 0.2283], ["In", 0.75, 0.75, 0.2283], ["As", 0.1151, 0.375, 0.1903], ["As", 0.385, 0.125, 0.1903], ["As", 0.1151, 0.875, 0.1903], ["As", 0.385, 0.625, 0.1903], ["As", 0.6151, 0.375, 0.1903], ["As", 0.885, 0.125, 0.1903], ["As", 0.6151, 0.875, 0.1903], ["As", 0.885, 0.625, 0.1903], ["Ga", 0.0, 0.25, 0.1522], ["In", 0.25, 0.0, 0.1522], ["Ga", 0.0, 0.75, 0.1522], ["In", 0.25, 0.5, 0.1522], ["Ga", 0.5, 0.25, 0.1522], ["In", 0.75, 0.0, 0.1522], ["Ga", 0.5, 0.75, 0.1522], ["In", 0.75, 0.5, 0.1522], ["As", 0.1151, 0.125, 0.1142], ["As", 0.385, 0.375, 0.1142], ["As", 0.1151, 0.625, 0.1142], ["As", 0.385, 0.875, 0.1142], ["As", 0.6151, 0.125, 0.1142], ["As", 0.885, 0.375, 0.1142], ["As", 0.6151, 0.625, 0.1142], ["As", 0.885, 0.875, 0.1142], ["Ga", 0.9953, 0.002, 0.0769], ["In", 0.2531, 0.2499, 0.0755], ["Ga", 0.0007, 0.5002, 0.0756], ["In", 0.2518, 0.7519, 0.0749], ["Ga", 0.4953, 0.0025, 0.0763], ["In", 0.7527, 0.2481, 0.0756], ["Ga", 0.5034, 0.4999, 0.0765], ["In", 0.7528, 0.7458, 0.0739], ["As", 0.1257, 0.3842, 0.0372], ["As", 0.3789, 0.1201, 0.0359], ["As", 0.1054, 0.8795, 0.0399], ["As", 0.3989, 0.629, 0.0379], ["As", 0.6247, 0.3819, 0.0387], ["As", 0.8874, 0.1227, 0.0359], ["As", 0.6181, 0.8869, 0.0391], ["As", 0.8849, 0.6117, 0.0345], ["Ga", 0.0193, 0.245, 0.0018], ["In", 0.2138, 0.0207, 0.9995], ["Ga", 0.0064, 0.7438, 0.0007], ["In", 0.2348, 0.5393, 0.0006], ["Ga", 0.5084, 0.251, 0.0046], ["In", 0.7228, 0.0297, 0.9978], ["Ga", 0.5234, 0.7561, 0.0002], ["In", 0.7906, 0.4486, 0.9949], ["O", 0.1179, 0.6219, 0.3973], ["Zr", 0.1716, 0.8501, 0.8586], ["Ba", 0.4976, 0.2464, 0.4508], ["Ba", 0.193, 0.0356, 0.6739], ["Zr", 0.3233, 0.9247, 0.7893], ["O", 0.8119, 0.0279, 0.479], ["O", 0.8407, 0.4651, 0.5073], ["O", 0.789, 0.2333, 0.774], ["Ba", 0.0155, 0.5252, 0.8547], ["O", 0.1807, 0.6006, 0.7308], ["O", 0.2219, 0.9155, 0.9566], ["O", 0.4228, 0.0632, 0.67], ["Ba", 0.6122, 0.2425, 0.926], ["O", 0.3542, 0.7775, 0.7696], ["Ba", 0.7864, 0.9472, 0.5411], ["O", 0.0714, 0.0957, 0.4191], ["O", 0.7573, 0.7368, 0.4323], ["Zr", 0.8995, 0.3427, 0.9206], ["Zr", 0.6385, 0.6691, 0.6734], ["O", 0.2922, 0.5604, 0.9502], ["O", 0.6491, 0.7003, 0.9758], ["O", 0.9221, 0.7926, 0.9639], ["O", 0.852, 0.1899, 0.9102], ["O", 0.9277, 0.3409, 0.9765], ["Zr", 0.7606, 0.7869, 0.9461], ["Ba", 0.8548, 0.8536, 0.8451], ["O", 0.4156, 0.2081, 0.8966], ["Ba", 0.2709, 0.9817, 0.4466], ["O", 0.741, 0.7461, 0.898], ["O", 0.1654, 0.5097, 0.5711], ["O", 0.0251, 0.3364, 0.6488], ["Ba", 0.098, 0.7027, 0.7809], ["O", 0.4256, 0.7738, 0.9635], ["O", 0.2898, 0.2672, 0.8123], ["O", 0.4761, 0.6683, 0.6569], ["Zr", 0.9308, 0.3235, 0.7669], ["O", 0.0552, 0.9043, 0.4798], ["O", 0.5435, 0.28, 0.5158], ["Ba", 0.5018, 0.7788, 0.5077], ["Ba", 0.0395, 0.4148, 0.526], ["O", 0.4987, 0.5074, 0.8821], ["Ba", 0.4516, 0.3329, 0.8425], ["O", 0.502, 0.5715, 0.4864], ["O", 0.6972, 0.823, 0.6483], ["Ba", 0.8164, 0.2167, 0.8425], ["O", 0.4921, 0.0234, 0.4237], ["Ba", 0.6661, 0.045, 0.7605], ["O", 0.5588, 0.203, 0.723], ["Ba", 0.7775, 0.2494, 0.5017], ["O", 0.8682, 0.4581, 0.7426], ["Ba", 0.5683, 0.7938, 0.5952], ["Zr", 0.2671, 0.7458, 0.9483], ["O", 0.6219, 0.2425, 0.6409], ["Ba", 0.1267, 0.1906, 0.8443], ["O", 0.3736, 0.3915, 0.7164], ["Ba", 0.0761, 0.738, 0.6901], ["O", 0.7109, 0.2972, 0.4357], ["O", 0.7189, 0.5834, 0.6323], ["Ba", 0.3404, 0.1986, 0.7514], ["Ba", 0.3953, 0.6648, 0.8442], ["O", 0.7346, 0.9509, 0.9499], ["O", 0.0215, 0.8318, 0.8803], ["Ba", 0.5566, 0.1548, 0.5682], ["O", 0.979, 0.3463, 0.8151], ["Ba", 0.4177, 0.8636, 0.7025], ["Ba", 0.0102, 0.0241, 0.7646], ["Ba", 0.8759, 0.7447, 0.6203], ["O", 0.9359, 0.9112, 0.6706], ["Ba", 0.6958, 0.5251, 0.4593], ["O", 0.1399, 0.6841, 0.9837], ["O", 0.8324, 0.4149, 0.8779], ["Ba", 0.7657, 0.6644, 0.758], ["Ba", 0.0917, 0.3109, 0.44], ["O", 0.1505, 0.9091, 0.8072], ["Ba", 0.6948, 0.5639, 0.858], ["O", 0.0352, 0.5984, 0.6401], ["O", 0.9236, 0.4308, 0.4045], ["O", 0.248, 0.4587, 0.6403], ["O", 0.0591, 0.354, 0.9027], ["O", 0.3544, 0.8862, 0.8401], ["Zr", 0.9735, 0.0375, 0.4627], ["Ba", 0.8531, 0.4819, 0.6761], ["O", 0.6301, 0.5243, 0.7026], ["O", 0.9287, 0.0598, 0.8244], ["Ba", 0.3785, 0.993, 0.9019], ["Zr", 0.0869, 0.4582, 0.6163], ["O", 0.7544, 0.7411, 0.5646], ["Ba", 0.1918, 0.7151, 0.5217], ["O", 0.4522, 0.3322, 0.9685], ["O", 0.1825, 0.6792, 0.8372], ["O", 0.3175, 0.7914, 0.4783], ["O", 0.2846, 0.2238, 0.433], ["O", 0.912, 0.9429, 0.4158], ["O", 0.0029, 0.1886, 0.4854], ["Ba", 0.3441, 0.5991, 0.4419], ["Ba", 0.5166, 0.5364, 0.9455], ["Ba", 0.6349, 0.3838, 0.7514], ["O", 0.2368, 0.9988, 0.7375], ["O", 0.833, 0.6961, 0.6922], ["O", 0.8824, 0.6655, 0.816], ["O", 0.4095, 0.4071, 0.4008], ["Ba", 0.2641, 0.3154, 0.9345], ["O", 0.8333, 0.8894, 0.7456], ["Ba", 0.6998, 0.9537, 0.4291], ["O", 0.5797, 0.9518, 0.5501], ["Ba", 0.4093, 0.5826, 0.7449], ["Zr", 0.573, 0.133, 0.6776], ["O", 0.2119, 0.5254, 0.4899], ["Ba", 0.4662, 0.4223, 0.661], ["Ba", 0.0149, 0.9926, 0.9271], ["O", 0.1192, 0.1556, 0.9762], ["O", 0.6231, 0.778, 0.7152], ["O", 0.9372, 0.4182, 0.586], ["O", 0.5943, 0.5782, 0.3995], ["Ba", 0.8495, 0.2373, 0.617], ["O", 0.7408, 0.4263, 0.9449], ["O", 0.0491, 0.2384, 0.7424], ["Ba", 0.7546, 0.5253, 0.5647], ["O", 0.2363, 0.8391, 0.6604], ["O", 0.5499, 0.52, 0.7979], ["O", 0.7693, 0.1526, 0.5639], ["Ba", 0.2887, 0.6658, 0.6199], ["O", 0.612, 0.1542, 0.9836], ["Ba", 0.9714, 0.7438, 0.4358], ["Ba", 0.1628, 0.4081, 0.7029], ["O", 0.4539, 0.0271, 0.779], ["Zr", 0.7905, 0.876, 0.6942], ["O", 0.1804, 0.0096, 0.882], ["O", 0.3341, 0.8635, 0.3943], ["O", 0.6909, 0.0239, 0.6936], ["O", 0.2763, 0.7735, 0.8988], ["Ba", 0.383, 0.4747, 0.531], ["O", 0.3893, 0.6894, 0.5573]]}, "definitions": "The barrier for holes is the channel's valence edge less the insulator's, and that for electrons is the insulator's conduction edge less the channel's. By our own rule, the glass's valence edge passes over one filled level for every 20 anions, which in oxides usually puts it 0.2 to 0.7 eV under the highest, and with nitrogen can put it further. Its conduction edge passes over up to as many empty levels that are spread over fewer than ten atoms.", "run_times": ["r²SCAN and HSE06 on the channel's crystal in our DFT code (8 atoms): 279 s on 16 vCPUs (AMD EPYC).", "melt, quench and vibrations of the glass with PET-MAD, 6 runs (88 atoms): 732 to 1,873 s each on 4 vCPUs (AMD EPYC, Intel Xeon).", "r²SCAN relaxation of the glass in our DFT code, 6 runs (88 atoms): 224 to 3,549 s each on 16 vCPUs (AMD EPYC, Intel Xeon).", "levels of the glass in our DFT code, once with HSE06 and twice with dielectric-dependent PBE0, 6 runs (88 atoms): 292 to 3,812 s each on 16 vCPUs (AMD EPYC, Intel Xeon).", "melt and quench of the insulator on the channel with PET-MAD, 10 runs (221 atoms): 909 to 2,658 s each on 16 vCPUs (AMD EPYC).", "r²SCAN relaxation of the stack in our DFT code, 10 runs (221 atoms): 402 to 1,176 s each on 16 vCPUs (Intel Xeon)."]}